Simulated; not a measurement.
{"formula": "Sr2Ir3ZnSi4", "space_group": "P-4m2", "property": "orbital make-up of the electronic states", "method": {"name": "r²SCAN, with Löwdin's projections of the states", "program": "our DFT code", "known_error": "In our tests on 61 crystals, our DFT code and VASP agreed within 0.05 eV on a centre and 1 point on a share nine times in ten, but another choice of orbitals often changes a share by 10 to 60% of itself, and typically moves a centre by 0.1 eV, or by 0.3 for an early metal's d and 0.7 for a metal's p."}, "notes": ["Our DFT code projects the states on free atoms' orbitals, made orthogonal by Löwdin's method, and our own script averages over energy, so counts and shares are approximate.", "A shell's centre is the mean energy of the middle 80% of its filled states, over all its element's atoms, and its marks are the means around their 10% and 90% points. Its count includes its share of the bonds, so a formally empty shell has one too.", "In our tests against measurement (in arXiv:1505.05245 and arXiv:2007.11150), r²SCAN put the d states of Zn and Cd 1.6 to 3.2 eV too high.", "Energies are from the Fermi level, and states are counted down to −12 eV, or −17 for Zn 3d and Si 3p. A shell may have gaps between its marks, so its centre is a mean and needn't be a level. Weight in a distant band can pull a mark far out, and the centre too.", "Densities of states are of both spins, and are converged to about 5%, except beside narrow peaks and in dips. Those at the Fermi level are averaged over about 0.1 eV, so beside a steep edge they take in its tail.", "The rest of the states lies in shells that aren't named, such as most elements' outer s, or in no orbital, as between the atoms. Most metals' empty p shells aren't projected on, so their neighbours' counts and shares take in part of that weight.", "The empty d shell of Sr is projected on for the shares, and not for the counts.", "The d shell of Sr is wide enough to take in part of the neighbours' states, so its weight at the Fermi level can be too high.", "These states are calculated without spin–orbit coupling, which would split Ir 5d."], "structure": {"cell": {"a": 4.194, "c": 10.166}, "sites": [["Sr", "2g", 0, 0.5, 0.2529], ["Ir", "1a", 0, 0, 0], ["Ir", "2g", 0, 0.5, 0.6217], ["Zn", "1b", 0.5, 0.5, 0], ["Si", "1c", 0.5, 0.5, 0.5], ["Si", "1d", 0, 0, 0.5], ["Si", "2g", 0, 0.5, 0.8668]], "relaxed_in": "r²SCAN", "starting_structure": "a calculated one from the Alexandria database"}, "values": {"filled_shells": {"Ir 5d": {"electrons_per_atom": 8.3, "centre_eV": -3.12, "lower_mark_eV": -5.4, "upper_mark_eV": -1.2}, "Zn 3d": {"electrons_per_atom": 9.9, "centre_eV": -7.78, "lower_mark_eV": -8.3, "upper_mark_eV": -7.3}, "Si 3p": {"electrons_per_atom": 3.0, "centre_eV": -3.69, "lower_mark_eV": -6.7, "upper_mark_eV": -0.6}}, "states_at_the_fermi_level_per_eV_per_atom": 0.56, "mean_states_per_eV_per_atom_in_ranges_from_the_fermi_level": {"−1.5 to 0 eV": 0.51, "−0.3 to 0 eV": 0.55, "0 to 0.3 eV": 0.56, "0 to 1.5 eV": 0.39}, "shares_at_the_fermi_level_percent": {"Ir 5d": 36, "Si 3p": 34, "Sr 4d": 18, "the rest": 11}, "states_at_the_fermi_level_per_eV_per_atom_of_its_element": {"Sr 4d": 0.51, "Ir 5d": 0.67, "Zn 3d": 0.023, "Si 3p": 0.48}}, "ground_state": {"method": "r²SCAN", "program": "our DFT code", "energy_above_hull_meV_per_atom": 122, "magnetic_order": "none"}, "notes_on_the_results": {"notes": ["Within 1.5 eV of the Fermi level the density of states, per eV and atom and averaged over about 0.1 eV, is highest (0.59) at −1.40 eV. Within 1.5 eV of the Fermi level it is lowest (0.25) at +1.40 eV."]}, "run_times": {"this_property": ["Our DFT code, r²SCAN single point with density of states, 2 runs (10 atoms, 324 k-points, 1,792-point k-mesh for the density of states): 21 to 23 s each on 16 vCPUs (AMD EPYC).", "Of these, the runs added for the analysis of the shells (methods run: r²SCAN) used 6.1 vCPU-minutes.", "Of these, the runs added for the analysis of the Fermi level (methods run: r²SCAN) used 5.6 vCPU-minutes.", "A calculation may also rest on runs that weren't added for it."]}}